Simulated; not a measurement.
{"formula": "InN", "space_group": "P6_3mc", "property": "a dopant's or impurity's charge states, levels and formation energy", "of": {"defect": "F on N's site"}, "series": ["Guests on N's site in InN (P6_3mc)", "F on N's site in different crystals"], "results": {"r²SCAN": {"method": {"name": "r²SCAN supercell at one k-point, searched from several starting structures in PBEsol, corrected for its size, and set against HSE06's band edges, with the energies of the states that are stable or nearly so from a larger supercell of 140 atoms at four k-points", "program": "VASP 6.6.1 for the supercells and the alignment of the band edges, and our DFT code for the host's permittivities, gap in HSE06 and competing phases, with our own scripts for the search, the relaxations and the size correction", "known_error": "As it's run here, against 16 measured levels of s and p elements on a site (12 in Si or Ge), this method was 0.09 eV off on average, or 7% of the gap (34% at worst), where guessing mid-gap is 31% off. That passed our mark. It gave no value for 2 more. For impurities of all sorts it missed our pass mark in Ge, since it lacked over a fifth of the levels and it often mistook the change from one guest to another: 29 levels were 24% of the gap off on average, and mostly too high. The tests of the method as it's run here weren't blind: the calculation, and our rules for which values count, were refined after results on those cases had been seen, though nothing was fitted to them. Formation energies were checked only for 8 interstitial 3d metals in Si, and were 0.43 eV (16%) from measured ones on average, and mostly too low.", "formation_energies": "They are VASP's, all lowered by 0.15 eV, which is our DFT code's difference from it on single points at a charge of +2, each with its own elements. That is because VASP's PAW files here are lighter."}, "values": {"host_band_gap_in_HSE06_eV": 0.68, "stable_charges": [2, 1, 0], "further_charges_may_be_stable": true, "transition_levels": [{"charges": "+2/+1", "rests_on": "a hydrogen-like model with r²SCAN's band mass", "above_valence_band_eV": 0.66, "below_conduction_band_eV": 0.02, "kind": "shallow donor"}, {"charges": "+1/0", "rests_on": "a hydrogen-like model with r²SCAN's band mass", "above_valence_band_eV": 0.67, "below_conduction_band_eV": 0.01, "kind": "shallow donor"}], "formation_energy_with_fermi_level_at_valence_band_top_eV": {"+2": -1.82, "+1": -1.16, "0": -0.49}, "formation_energy_with_fermi_level_in_mid_gap_eV": -1.14, "growth_for_these_energies": {"chemical_potentials_from_elements_at_0_K_eV": {"F": -3.76, "N": -0.2}, "in_equilibrium_with": ["elemental In", "solid InF₂ from Alexandria"]}}, "bader_charges": {"method": "Bader's partition of r²SCAN's density in our DFT code, on VASP's structures and spins, in units of e. They are usually much smaller than formal charges.", "by_the_cell's_charge": {"+2": {"guest": -0.83, "atom_that_it_replaces": -1.55, "nearest_neighbours": [{"element": "In", "count": 4, "mean_charge": 1.56, "in_the_perfect_crystal": 1.55}]}}}, "second_code": {"method": "Our DFT code repeated the stable states in r²SCAN as single points on VASP's structures and spins, with its own PAW files and its own energies of the elements. It then searched each for a lower electronic state, with the spin free and the atoms held. The structures, the band edges, any change in a larger supercell and any hydrogen-like estimate are taken from the first calculation, so those aren't checked.", "formation_energy_from_the_elements_in_mid_gap": {"VASP_eV": -4.55, "dft_eV": -4.7, "difference_as_percent": -3.2}, "search_by_charge": {"+2": "It found no state more than 0.05 eV lower."}}}, "HSE06": {"method": {"name": "HSE06 supercell at one k-point, with the atoms relaxed from where r²SCAN left them after a search in PBEsol, and corrected for its size, with r²SCAN's changes of energy in a larger supercell of 140 atoms at four k-points", "program": "Our DFT code, after the semilocal runs in VASP 6.6.1, with our own scripts for the search, the relaxations and the size correction", "known_error": "As it's run here, against 18 measured levels of s and p elements on a site (13 in Si or Ge), this method was 0.08 eV off on average, or 9% of the gap (36% at worst), and mostly too high, where guessing mid-gap is 32% off. That passed our mark. For impurities of all sorts it missed our pass mark in Ge, since it lacked over a fifth of the levels and it often mistook the change from one guest to another: 30 levels were 24% of the gap off on average, and mostly too high. The tests of the method as it's run here weren't blind: the calculation, and our rules for which values count, were refined after results on those cases had been seen, though nothing was fitted to them."}, "values": {"host_band_gap_eV": 0.68, "stable_charges": [2, 1, 0], "further_charges_may_be_stable": true, "transition_levels": [{"charges": "+2/+1", "rests_on": "a hydrogen-like model with r²SCAN's band mass", "above_valence_band_eV": 0.66, "below_conduction_band_eV": 0.02, "kind": "shallow donor"}, {"charges": "+1/0", "rests_on": "a hydrogen-like model with r²SCAN's band mass", "above_valence_band_eV": 0.68, "below_conduction_band_eV": 0.0, "kind": "shallow donor"}]}}, "DD-RSH-CAM": {"method": {"name": "DD-RSH-CAM supercell at one k-point, with the atoms relaxed from where r²SCAN left them after a search in PBEsol, and corrected for its size, with r²SCAN's changes of energy in a larger supercell of 140 atoms at four k-points", "program": "Our DFT code, after the semilocal runs in VASP 6.6.1, with our own scripts for the search, the relaxations and the size correction", "known_error": "As it's run here, against 16 measured levels of s and p elements on a site (13 in Si or Ge), this method was 0.10 eV off on average, or 10% of the gap (42% at worst), and mostly too high, where guessing mid-gap is 31% off. That passed our mark. It gave no value for 2 more. For impurities of all sorts it missed our pass mark in Ge, since it lacked over a fifth of the levels and it often mistook the change from one guest to another: 30 levels were 23% of the gap off on average, and mostly too high. The tests of the method as it's run here weren't blind: the calculation, and our rules for which values count, were refined after results on those cases had been seen, though nothing was fitted to them."}, "values": {"host_band_gap_eV": 0.68, "stable_charges": [2, 1, 0], "further_charges_may_be_stable": true, "transition_levels": [{"charges": "+2/+1", "rests_on": "a hydrogen-like model with r²SCAN's band mass", "above_valence_band_eV": 0.66, "below_conduction_band_eV": 0.02, "kind": "shallow donor"}, {"charges": "+1/0", "rests_on": "a hydrogen-like model with r²SCAN's band mass", "above_valence_band_eV": 0.68, "below_conduction_band_eV": 0.0, "kind": "shallow donor"}]}}}, "agreement": "The functionals r²SCAN, HSE06 and DD-RSH-CAM agree that this defect can turn positive (a donor level), and that it is stable at a charge of +2, +1 and 0. A level counts here however deep it is, and needn't dope the crystal. Further charges may be stable in each. Of the levels that can be compared, (+1/0) differs most: r²SCAN, HSE06 and DD-RSH-CAM make it shallow by the same hydrogen-like model, and differ by 1% of the gap. These results aren't independent: the hybrids start from r²SCAN's structures and spins, or from each other's, and try no other charge, and r²SCAN takes HSE06's band edges.", "formation_energy_from_the_elements_in_mid_gap": {"about": "The guest comes from its element at 0 K, and any atom that it replaces returns to its own, so no compound limits their chemical potentials. The Fermi level is in the middle of HSE06's gap, and each method has its own lowest charge there. The elements have r²SCAN's structures and magnetic orders in each method, but for weak moments and moves worth under 0.05 eV, and any change that r²SCAN found in a larger supercell is added in each. Unless it's noted otherwise, the r²SCAN and rev-vdW-DF2 values are VASP's, shifted by our DFT code's difference from it on single points in r²SCAN. The HSE06 value comes from the same code and supercells as its levels, with no dispersion forces. The rev-vdW-DF2 value comes from single points in VASP on r²SCAN's structures and spins, at each charge within 0.5 eV of the lowest in r²SCAN. HSE06's and rev-vdW-DF2's formation energies haven't been checked against measurements.", "r²SCAN": {"program": "VASP, shifted towards our DFT code", "charge": 2, "energy_eV": -4.7}, "HSE06": {"program": "our DFT code", "charge": 2, "energy_eV": -4.68, "by_charge_with_fermi_level_at_valence_band_top_eV": {"+2": -5.36}}, "rev-vdW-DF2": {"program": "VASP, shifted towards our DFT code", "charge": 2, "energy_eV": -4.45}, "agreement": {"on_the_sign": "they agree", "spread_eV": 0.25, "spread_as_percent_of_the_mean_size": 5}}, "explaining_quantities": {"about": "These are for the first supercell, and the charges that came out stable, except those whose energy is only an estimate. Each functional relaxes from the last one's structure, and stops once it's predicted to gain under 8 meV more (16 in r²SCAN, after its first step), so distances may be a few hundredths of an Å off its own minimum, or still the last one's. One k-point can split bonds that should be equal, by as much as 6% for a soft centre in a narrow gap, and so a splitting of that size doesn't show a real distortion. A guest's move off its site may be false too. Orbitals are Kohn–Sham ones at the supercell's one k-point, which misses the band edges, and count from that functional's own valence-band top with no correction for the cell's charge, so they aren't transition levels. The nearest atoms needn't all be bonded.", "host_band_edges_on_r²SCAN's_structure_with_the_mean_potentials_aligned": {"r²SCAN": {"valence_band_top_eV": 0.0, "conduction_band_bottom_eV": 0.08}, "HSE06": {"valence_band_top_eV": -0.49, "conduction_band_bottom_eV": 0.19}}, "host_static_permittivity_in_HSE06_principal_values": [12.0, 12.0, 13.5], "r²SCAN": {"moments_and_shares": "within VASP's atomic spheres", "nearest_atoms_of_the_replaced_atom_Å": {"In": [2.16, 2.16, 2.16, 2.17]}, "by_charge": {"+2": {"nearest_atoms_Å": {"In": [2.4, 2.4, 2.41, 2.42]}, "guest_off_its_site_Å": 0.01, "largest_move_of_a_host_atom_Å": 0.26, "the_cell's_moment_μB": 0, "highest_filled_orbital": {"eV": -0.2, "percent_on_the_guest": 0}, "lowest_empty_orbital": {"eV": 1.18, "percent_on_the_guest": 1}}}}, "HSE06": {"moments_and_shares": "Hirshfeld's and Voronoi's, in our DFT code", "nearest_atoms_of_the_replaced_atom_Å": {"In": [2.16, 2.16, 2.16, 2.17]}, "by_charge": {"+2": {"nearest_atoms_Å": {"In": [2.41, 2.41, 2.42, 2.44]}, "guest_off_its_site_Å": 0.01, "largest_move_of_a_host_atom_Å": 0.28, "the_cell's_moment_μB": 0, "highest_filled_orbital": {"eV": -0.25, "percent_on_the_guest": 0}, "lowest_empty_orbital": {"eV": 1.79, "percent_on_the_guest": 3}}}}, "DD-RSH-CAM": {"moments_and_shares": "Hirshfeld's and Voronoi's, in our DFT code", "nearest_atoms_of_the_replaced_atom_Å": {"In": [2.16, 2.16, 2.16, 2.17]}, "by_charge": {"+2": {"nearest_atoms_Å": {"In": [2.39, 2.4, 2.41, 2.43]}, "guest_off_its_site_Å": 0.01, "largest_move_of_a_host_atom_Å": 0.27, "the_cell's_moment_μB": 0, "highest_filled_orbital": {"eV": -0.27, "percent_on_the_guest": 0}, "lowest_empty_orbital": {"eV": 1.96, "percent_on_the_guest": 2}}}}}, "structure": {"host": {"relaxed_in": "r²SCAN", "relaxed_by": "our DFT code", "cell": {"a": 3.547, "c": 5.722}, "sites": [["In", "2b", "1/3", "2/3", 0], ["N", "2b", "1/3", "2/3", 0.3794]], "starting_structure": "a measured one from the Crystallography Open Database"}, "defect_in_r²SCAN": {"supercell_vectors_Å": [[10.642, 0.0, 0.0], [5.321, 9.217, 0.0], [0.0, 0.0, 11.444]], "the_16_nearest_atoms_from_the_guest_by_charge_Å": {"+2": [["In", 1.96, -1.14, 0.78], ["In", -0.01, 2.27, 0.78], ["In", -1.97, -1.14, 0.78], ["In", 0.0, 0.0, -2.42], ["N", -1.78, -1.03, -2.84], ["N", 0.0, 2.07, -2.83], ["N", 1.79, -1.03, -2.84], ["N", 1.77, -1.02, 2.88], ["N", -1.77, -1.02, 2.88], ["N", 0.0, 2.04, 2.88], ["N", 3.54, 0.01, 0.0], ["N", 1.78, 3.06, 0.0], ["N", 1.75, -3.08, -0.01], ["N", -3.55, 0.02, 0.0], ["N", -1.76, -3.08, 0.0], ["N", -1.79, 3.06, -0.01]]}}}, "notes": {"on all the methods": ["Charges from +2 to 0 were calculated, in a supercell of 72 atoms whose images lie 10.6 Å apart. There, at one mean-value k-point, away from Γ, VASP relaxed 15 defect structures with PBEsol, and then, with r²SCAN, the best at each charge that the defect held. A relaxation stops, often at its first step in the second functional, once it is predicted to gain under 4 meV more in the first or 8 meV in the second (16 after its first step), and that gain is counted. One that runs out of steps may have up to 50 meV left. The size correction (after Kumagai and Oba) uses a static permittivity of 12.0 to 13.5 by axis, from our DFT code's perturbation theory with HSE06. That permittivity may not be converged. Of the structures in PBEsol, 4 began from random distortions, at a charge of +2. Where PBEsol left other forms near the best there, the lowest few were relaxed in r²SCAN too. That stage found no clearly lower state that is counted.", "No run was made at a negative charge, since the search stops where PBEsol shows no level of the defect's own for more electrons, so such a state isn't ruled out.", "With so narrow a gap in r²SCAN the bands are far from parabolic, so the band mass is rough, and so is a shallow level's depth.", "Only the nearest neighbours are listed, so longer bonds may be left out.", "Every value leaves out spin–orbit coupling.", "The host was relaxed with its symmetry kept. On a coarser k-mesh that both codes took, VASP's gap with the supercell's PAW files differs from our DFT code's in HSE06 by −0.010 eV (−1.4%), and in DD-RSH-CAM by +0.002 eV (+0.3%).", "DD-RSH-CAM's share of exact exchange comes from the electronic permittivity in HSE06, since r²SCAN nearly closes the gap, and wasn't made self-consistent. Fitted to the screening in the random-phase approximation on r²SCAN's bands, its inverse range is 1.35 Å⁻¹.", "The search can still miss a lower structure. In 91 settled defects of a random sample, twelve further random starting structures at each charge that they held lowered the least energy at some Fermi level by over 0.1 eV in 11, in r²SCAN's first supercell. The median of those falls was 0.4 eV (17% of the gap), and the largest 1.9 eV. Counting unstable charges too, 27 of 424 states fell by over 0.1 eV. This record's values include no such further random structures.", "To scale any error here, 0.1 eV is 15% of this crystal's gap in HSE06. The tests and other runs of ours that the methods' notes cite mostly used earlier builds of the programs."], "on r²SCAN": ["Its formation energy is below zero at every Fermi level, so either the crystal takes up this defect in bulk, or a competing phase that would limit it isn't listed.", "Aligned by the mean electrostatic potential, HSE06's valence-band top lies 0.49 eV below r²SCAN's, and its conduction-band bottom 0.11 eV above r²SCAN's, whose gap is 0.08 eV with the supercell's settings. Unless it is said below, a deep level stays put while those edges move, so its depth changes by that edge's shift.", "With r²SCAN, VASP also relaxed the states that are stable or nearly so in a larger supercell, of 140 atoms whose images lie 13.6 Å apart, and corrected them likewise. That changed their energies by −0.05 eV at +2. In that cell they and the perfect crystal were last relaxed with four k-points in place of one, which by itself changed their energies by up to 0.01 eV. The results include those changes, while the structures are the first cell's. Any other charge takes the change of the nearest one that was repeated. Counting from the valence-band top, the first cell alone gave (+2/+1) shallow, about 0.021 eV from the conduction-band bottom by a hydrogen-like model; (+1/0) shallow, under 0.01 eV from the conduction-band bottom by a hydrogen-like model.", "The level (+2/+1) is shallow: no deeper state of its electron was found by a search that began in PBEsol, and a hydrogen-like model with a calculated band mass of 0.062 free-electron masses binds it by roughly 0.021 eV. The level (+1/0) is shallow: no deeper state of its electron was found by a search that began in PBEsol, and a hydrogen-like model with a calculated band mass of 0.062 free-electron masses binds it by under 0.01 eV.", "At a charge of +2, it has 4 In at 2.40 Å, where N had 4 In at 2.16 Å.", "By these energies the crystal can't form from N₂ at 1000 K and 1 bar (−1.03 eV for N), so the growth that needs the least of that gas is taken, whether or not it is the best.", "The chemical potentials rest on energies at 0 K in r²SCAN, by our DFT code, of the elements, the host and any competing phases, each relaxed within its symmetry and searched for lower magnetic states in small cells. Those phases were picked from lists of known and predicted crystals by earlier calculations and learned potentials' estimates, so one may have been missed. Unmeasured cells that seem to be only the host with a little of the guest weren't counted.", "The potentials depend on a compound of which our lists have no measured structure. If it isn't really so stable, the defect would usually cost less."], "on HSE06": ["Our DFT code then relaxed the perfect cell and two of the defect's structures in HSE06, on the same lattice. The perfect cell's atoms hardly moved. The valence-band top and the gap of 0.68 eV are HSE06's by our DFT code for the crystal's own cell, whose atoms were relaxed likewise, but on a k-mesh and with its symmetry kept. That hardly changed the gap.", "At each structure's end our DFT code searched for a lower electronic state, with the net spin free. The atoms were held in that search, so it can miss a state that is lower only once they have moved. For the states that count it found none more than 0.03 eV lower.", "With r²SCAN, VASP also relaxed the states that are stable or nearly so in a larger supercell, of 140 atoms whose images lie 13.6 Å apart, and corrected them likewise. That changed their energies by −0.05 eV at +2. In that cell they and the perfect crystal were last relaxed with four k-points in place of one, which by itself changed their energies by up to 0.01 eV. HSE06 wasn't run in that cell, and its energies at those charges are given the same changes. Any other charge takes the change of the nearest one that was repeated.", "As the Fermi level rises through the gap, the defect's charge goes from +2 to +1, then 0. (+2/+1) is shallow: no deeper state of its electron was found, and a hydrogen-like model with a calculated band mass of 0.062 free-electron masses binds it by roughly 0.021 eV. (+1/0) is shallow: no deeper state of its electron was found, and a hydrogen-like model with a calculated band mass of 0.062 free-electron masses binds it by under 0.01 eV. No negative state was found to be stable in the gap.", "Counting from the valence-band top, the study from r²SCAN's energies, in the same gap, has (+2/+1) shallow, about 0.021 eV from the conduction-band bottom by a hydrogen-like model; (+1/0) shallow, under 0.01 eV from the conduction-band bottom by a hydrogen-like model.", "At a charge of +2, it has 4 In at 2.41 to 2.44 Å, where N had 4 In at 2.16 Å.", "In HSE06 some of the charge is in a band at a charge of +1, so that state is left out.", "The defect's own relaxation in HSE06 gained 0.01 eV at +2.", "These further numbers aren't settled. A state at a charge of +1 isn't counted, since some of the charge is in a band. If it is counted, then by HSE06's own states, at +2 and +1, (+2/+1) lies 0.69 eV inside the conduction band. The energy of so spread an electron depends on the cell. At its one k-point, the perfect crystal's lowest empty level lies 1.30 eV above the conduction-band bottom, and the electron gains up to 0.12 eV by exchange with itself.", "A shallow level's depth isn't the hybrid's own, since the model takes the mass and permittivity that the study in r²SCAN used."], "on DD-RSH-CAM": ["Our DFT code then relaxed the perfect cell and two of the defect's structures in DD-RSH-CAM, on the same lattice. The perfect cell's atoms hardly moved. The valence-band top and the gap of 0.68 eV are DD-RSH-CAM's by our DFT code for the crystal's own cell, whose atoms were relaxed likewise, but on a k-mesh and with its symmetry kept. That hardly changed the gap. DD-RSH-CAM's share of exact exchange falls from 100% at short range to 14% at long range, which is the inverse of the crystal's electronic permittivity, and is half way between at 0.4 Å.", "At each structure's end our DFT code searched for a lower electronic state, with the net spin free. The atoms were held in that search, so it can miss a state that is lower only once they have moved. For the states that count it found none more than 0.03 eV lower.", "With r²SCAN, VASP also relaxed the states that are stable or nearly so in a larger supercell, of 140 atoms whose images lie 13.6 Å apart, and corrected them likewise. That changed their energies by −0.05 eV at +2. In that cell they and the perfect crystal were last relaxed with four k-points in place of one, which by itself changed their energies by up to 0.01 eV. DD-RSH-CAM wasn't run in that cell, and its energies at those charges are given the same changes. Any other charge takes the change of the nearest one that was repeated.", "As the Fermi level rises through the gap, the defect's charge goes from +2 to +1, then 0. (+2/+1) is shallow: no deeper state of its electron was found, and a hydrogen-like model with a calculated band mass of 0.062 free-electron masses binds it by roughly 0.021 eV. (+1/0) is shallow: no deeper state of its electron was found, and a hydrogen-like model with a calculated band mass of 0.062 free-electron masses binds it by under 0.01 eV. No negative state was found to be stable in the gap.", "Counting from the valence-band top, the study from r²SCAN's energies, in HSE06's gap of 0.7 eV, has (+2/+1) shallow, about 0.021 eV from the conduction-band bottom by a hydrogen-like model; (+1/0) shallow, under 0.01 eV from the conduction-band bottom by a hydrogen-like model.", "At a charge of +2, it has 4 In at 2.39 to 2.43 Å, where N had 4 In at 2.16 Å.", "In DD-RSH-CAM some of the charge is in a band at a charge of +1, so that state is left out.", "The defect's own relaxation in DD-RSH-CAM gained 0.00 eV at +2.", "These further numbers aren't settled. A state at a charge of +1 isn't counted, since some of the charge is in a band. If it is counted, then by DD-RSH-CAM's own states, at +2 and +1, (+2/+1) lies 0.72 eV inside the conduction band. The energy of so spread an electron depends on the cell. At its one k-point, the perfect crystal's lowest empty level lies 1.47 eV above the conduction-band bottom, and the electron gains up to 0.24 eV by exchange with itself.", "A shallow level's depth isn't the hybrid's own, since the model takes the mass and permittivity that the study in r²SCAN used."]}, "run_times": ["HSE06 single point, with a search for lower states, in our DFT code (72 atoms): 453 s on 8 vCPUs (AMD EPYC).", "HSE06 relaxation, with a search for lower states, in our DFT code, 3 runs (72 atoms): 243 to 833 s each on 8 vCPUs (Intel Xeon).", "HSE06 band edges of the host in our DFT code (4 atoms): 27 s on 16 vCPUs (Intel Xeon).", "HSE06 relaxation of the host's own cell in our DFT code (4 atoms): 11 s on 8 vCPUs (AMD EPYC).", "DD-RSH-CAM single point, with a search for lower states, in our DFT code (72 atoms): 456 s on 8 vCPUs (AMD EPYC).", "DD-RSH-CAM relaxation, with a search for lower states, in our DFT code, 3 runs (72 atoms): 334 to 1,079 s each on 8 vCPUs (AMD EPYC, Intel Xeon).", "DD-RSH-CAM band edges of the host in our DFT code, 2 runs (4 atoms): 9 to 32 s each on 16 vCPUs (AMD EPYC, Intel Xeon).", "DD-RSH-CAM relaxation of the host's own cell in our DFT code (4 atoms): 12 s on 8 vCPUs (AMD EPYC).", "HSE06 single point of a reference in our DFT code, 2 runs (2 atoms): 5 to 6 s each on 8 vCPUs (AMD EPYC).", "r²SCAN single point, with a search for lower states, in our DFT code, 2 runs (72 atoms): 56 to 98 s each on 8 vCPUs (AMD EPYC, Intel Xeon).", "r²SCAN single point of a reference in our DFT code, 2 runs (2 atoms): 4 to 5 s each on 8 vCPUs (AMD EPYC)."]}